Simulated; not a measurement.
{"material": "amorphous SiO₂/largely crystalline HfO₂ with an oxide layer of 75% Yb and 25% Ba", "family": "dipole layers between amorphous silica and largely crystalline hafnia", "design": {"dopant": "Ba", "codopant": "Yb", "share": 75}, "added_cations_1e14_per_cm2": {"Ba": 1.81, "Yb": 5.44}, "method": "Learned potentials made this structure. NEP89 quenched the two films, and PET-MAD relaxed them, and then, with every mass set to 25 u, melted the middle of the stack at 5000 K, held it at 3200 K for 4.5 ps, cooled it to 1400 K in 9 ps and then to 100 K, and relaxed it. r²SCAN in VASP at 420 eV (PAW, Γ point, dipole correction) then relaxed it for up to 12 steps, towards 0.12 eV/Å. Atoms tagged 0 stayed where the potentials put them, and those tagged 2 moved as one body. A threshold shift is the vacuum step of a blank, which is the same stack with a layer of HfO₂, less this stack's. The learned potential is poor for open 4f shells, so it melted Lu in place of Yb, and only the DFT relaxation tells the two apart. There Yb is trivalent, with its 4f electrons held in the core, so their levels are left out of the gap. Our DFT code has no PAW file of Eu, Gd or Yb with 4f in the core, so VASP calculated these cells. The undoped ones are our DFT code's.", "check_against_measurements": "This method missed its check: for six elements, differences between mean shifts were 0.32 V off, where 0.25 was allowed and predicting no change gives 0.44. That supports a large change's direction, and not its size. The other quantities are unchecked. No measured shift was compared for Ba. No measured shift was compared for Yb.", "limits": "There is no silicon channel, gate metal or fixed charge, and the layer was put at the interface by hand. The potentials have no explicit long-range electrostatics. PET-MAD's energies favour large dipoles more than r²SCAN's do, so it probably exaggerates differences between layers. The slab's free faces can set its gap. The melt's height is fixed by an assumed volume for each oxide, which the added thickness mostly repeats.", "note": "This is one small glass. Its step scatters from glass to glass by 0.6 to 1.2 V, depending on the layer, so only the mean of many is a prediction. A state's shares are of its weight inside VASP's PAW spheres, and another division would give other shares.", "zero_of_the_shifts": "The blank only adds HfO₂ to HfO₂, which should shift nothing, yet its vacuum step lies 0.26 ± 0.05 V from that of the stack with no layer, for an unknown cause. So the zero of these shifts is unsure by about that much, and those from the blank were mostly more negative than the measured ones.", "threshold_shift_of_all_cells_V": {"mean": -0.688, "standard_error": 0.084, "cells": 128, "mean_from_the_stack_with_no_layer": -0.423}, "r2SCAN": {"vacuum_step_hafnia_less_silica_eV": 0.132, "slab_gap_eV": 3.487, "highest_filled_state_shares": {"O": 0.94, "Si": 0.0, "Hf": 0.06, "Yb": 0.0, "Ba": 0.0}, "lowest_empty_state_shares": {"O": 0.16, "Si": 0.01, "Hf": 0.7, "Yb": 0.12, "Ba": 0.0}, "threshold_shift_V": -1.835, "largest_force_left_eV_per_angstrom": 0.159, "dopants": {"Ba": {"effective_coordination_number": 6.38, "oxygen_bond_angstrom": 2.758, "share_of_its_oxygens_on_Si": 0.73, "share_of_its_oxygens_on_Hf": 0.53}, "Yb": {"effective_coordination_number": 5.16, "oxygen_bond_angstrom": 2.189, "share_of_its_oxygens_on_Si": 0.5, "share_of_its_oxygens_on_Hf": 0.68}}, "Si_O_Si_bridges": 38, "oxygens_on_one_Si": 20, "O_O_bonds": 0}, "structure_from_the_learned_potentials": {"cell_angstrom": [10.5, 10.5, 29.0], "elements": "O O O O O Si Si Si Si O Si Si O O O O O O O O Si Si O O Si Si O O O O Si O O Si Si O O Si O O Si Si Si Si O Si O O O O O O Si Si O O O Si O O O O O Si O O O O O Si O O Hf O Hf Hf Hf Hf O O O O O O O O O O O Hf O O O O O O O O O O O O O O Hf Hf Hf O O O O O Hf Hf Hf O O O O O Hf Hf Hf Hf Hf Hf O Hf O Hf Hf O O O O O Hf Hf O O Hf O O O O O O O O Yb O Yb O O Yb Yb Yb O O Ba Yb Ba O", "tags": "0110100111100100111001010110001111000011111110111000011100000000001110012211112111212112212221211212122112122121212112121221222211221111212221121111111111111111111", "positions_angstrom": [[1.5, 6.109, 8.528], [2.145, 1.261, 9.857], [8.978, 0.445, 9.761], [9.453, 1.032, 5.201], [8.038, 6.348, 11.837], [4.208, 8.184, 6.206], [9.647, 2.476, 5.996], [9.444, 5.124, 14.714], [2.188, 1.779, 11.523], [4.078, 9.398, 10.624], [9.438, 5.966, 11.065], [3.072, 6.487, 8.394], [7.533, 4.379, 7.897], [8.166, 1.243, 12.143], [8.498, 3.562, 5.582], [2.8, 2.696, 7.52], [3.047, 0.654, 12.402], [6.516, 4.927, 10.194], [5.698, 5.388, 12.636], [9.347, 2.106, 7.559], [7.524, 4.675, 6.311], [7.742, 4.12, 9.482], [7.769, 8.031, 7.639], [9.775, 8.833, 12.355], [6.704, 9.218, 7.669], [0.383, 7.313, 8.801], [8.974, 4.216, 16.117], [3.265, 4.152, 5.436], [8.193, 6.123, 5.926], [9.105, 8.671, 5.399], [0.54, 7.855, 12.688], [6.432, 4.3, 14.759], [6.208, 0.552, 10.679], [1.558, 1.215, 15.985], [9.963, 10.041, 5.712], [0.976, 9.902, 5.193], [5.645, 8.907, 6.484], [2.952, 1.328, 8.384], [0.623, 1.483, 11.973], [3.894, 5.151, 14.465], [5.484, 5.486, 14.264], [4.255, 7.811, 11.042], [7.715, 1.21, 10.64], [6.507, 5.995, 11.39], [9.674, 6.934, 9.822], [2.338, 2.895, 5.963], [2.972, 3.122, 11.685], [3.576, 6.816, 9.949], [5.867, 7.426, 11.034], [3.351, 7.867, 7.559], [0.69, 3.065, 5.831], [9.98, 10.101, 7.334], [4.397, 5.188, 6.074], [5.112, 10.271, 9.756], [5.928, 9.105, 9.038], [5.858, 6.879, 14.964], [5.934, 4.643, 5.871], [2.359, 10.478, 5.808], [3.961, 5.355, 7.642], [3.424, 9.337, 5.386], [2.252, 0.192, 7.44], [2.692, 1.472, 5.213], [4.458, 0.77, 8.648], [8.807, 7.499, 6.532], [10.143, 7.243, 7.396], [4.354, 6.725, 5.459], [0.945, 8.704, 9.31], [0.153, 6.329, 12.103], [9.108, 4.531, 10.31], [9.003, 0.622, 8.116], [7.481, 0.161, 7.686], [4.999, 10.345, 14.162], [3.925, 4.876, 23.379], [5.075, 3.125, 23.803], [7.492, 8.372, 19.664], [2.381, 6.268, 15.08], [2.57, 6.261, 18.71], [3.235, 9.523, 13.555], [10.325, 3.135, 23.807], [7.105, 1.495, 17.595], [3.948, 7.815, 12.634], [5.878, 4.335, 17.458], [2.633, 3.133, 23.754], [0.597, 5.112, 15.035], [5.396, 4.876, 21.99], [1.079, 3.292, 20.149], [0.161, 1.827, 15.415], [5.395, 8.378, 21.987], [10.322, 10.134, 23.802], [6.007, 0.447, 15.879], [7.88, 10.132, 23.753], [7.922, 8.382, 21.796], [5.396, 1.38, 21.984], [3.395, 7.975, 15.476], [2.631, 10.13, 23.75], [3.716, 2.176, 18.599], [1.157, 7.58, 14.149], [2.675, 1.385, 21.795], [2.19, 10.459, 15.158], [2.673, 8.384, 21.79], [0.115, 5.111, 18.252], [5.072, 10.129, 23.8], [5.07, 6.627, 23.802], [4.015, 4.921, 19.05], [7.132, 3.166, 16.285], [1.261, 10.135, 22.277], [6.086, 4.798, 19.464], [7.924, 4.881, 21.798], [10.321, 6.631, 23.803], [9.164, 7.222, 19.374], [7.879, 6.635, 23.753], [6.574, 10.133, 20.113], [6.514, 3.129, 22.278], [0.22, 8.524, 19.545], [1.264, 3.135, 22.279], [6.974, 7.491, 17.844], [6.433, 6.648, 20.22], [7.925, 1.384, 21.796], [7.546, 1.681, 14.924], [7.882, 3.132, 23.754], [3.986, 3.469, 17.273], [3.923, 8.378, 23.376], [9.174, 8.382, 23.381], [7.77, 1.246, 19.497], [6.51, 6.628, 22.278], [9.177, 4.881, 23.382], [2.629, 6.634, 23.746], [3.928, 1.378, 23.378], [6.569, 2.982, 20.146], [9.764, 4.312, 19.869], [6.512, 10.13, 22.277], [0.145, 8.384, 21.991], [1.335, 10.069, 20.14], [9.296, 2.509, 19.3], [8.844, 6.552, 15.092], [2.396, 2.631, 16.134], [9.177, 1.384, 23.382], [5.478, 8.005, 16.628], [0.147, 1.387, 21.991], [2.674, 4.878, 21.793], [1.259, 6.632, 22.274], [1.288, 6.793, 20.171], [3.874, 7.588, 18.058], [0.145, 4.883, 21.989], [5.12, 2.337, 15.972], [1.481, 0.639, 17.515], [4.725, 9.882, 17.032], [1.696, 8.848, 12.068], [7.515, 2.554, 9.781], [2.055, 1.502, 19.615], [1.14, 7.95, 17.847], [2.65, 9.277, 17.103], [2.472, 5.206, 16.894], [9.009, 9.831, 19.319], [0.403, 10.023, 10.825], [0.612, 3.794, 16.677], [8.78, 6.282, 17.439], [9.201, 4.139, 13.478], [8.036, 4.844, 18.779], [4.989, 2.444, 13.033], [9.448, 2.082, 13.591], [7.469, 8.541, 13.494], [6.944, 9.21, 15.852]]}, "structure_after_r2SCAN": {"cell_angstrom": [10.5, 10.5, 29.0], "elements": "O O O O O Si Si Si Si O Si Si O O O O O O O O Si Si O O Si Si O O O O Si O O Si Si O O Si O O Si Si Si Si O Si O O O O O O Si Si O O O Si O O O O O Si O O O O O Si O O Hf O Hf Hf Hf Hf O O O O O O O O O O O Hf O O O O O O O O O O O O O O Hf Hf Hf O O O O O Hf Hf Hf O O O O O Hf Hf Hf Hf Hf Hf O Hf O Hf Hf O O O O O Hf Hf O O Hf O O O O O O O O Yb O Yb O O Yb Yb Yb O O Ba Yb Ba O", "tags": "0110100111100100111001010110001111000011111110111000011100000000001110012211112111212112212221211212122112122121212112121221222211221111212221121111111111111111111", "positions_angstrom": [[1.5, 6.109, 8.528], [2.159, 1.307, 9.842], [8.977, 0.421, 9.743], [9.453, 1.032, 5.201], [8.07, 6.318, 11.806], [4.208, 8.184, 6.206], [9.647, 2.476, 5.996], [9.557, 5.0, 14.503], [2.15, 1.806, 11.51], [4.13, 9.362, 10.701], [9.47, 5.921, 11.046], [3.072, 6.487, 8.394], [7.533, 4.379, 7.897], [8.207, 1.098, 12.111], [8.498, 3.562, 5.582], [2.8, 2.696, 7.52], [3.018, 0.654, 12.341], [6.542, 4.927, 10.145], [5.743, 5.28, 12.574], [9.347, 2.106, 7.559], [7.524, 4.675, 6.311], [7.764, 4.104, 9.47], [7.769, 8.031, 7.639], [9.815, 8.77, 12.378], [6.704, 9.218, 7.669], [0.379, 7.312, 8.805], [9.1, 4.002, 15.844], [3.265, 4.152, 5.436], [8.193, 6.123, 5.926], [9.105, 8.671, 5.399], [0.583, 7.784, 12.694], [6.609, 4.213, 14.686], [6.212, 0.543, 10.647], [1.644, 1.049, 15.795], [9.963, 10.041, 5.712], [0.976, 9.902, 5.193], [5.645, 8.907, 6.484], [2.952, 1.328, 8.384], [0.588, 1.455, 11.921], [4.045, 4.982, 14.464], [5.618, 5.369, 14.21], [4.276, 7.741, 11.045], [7.721, 1.176, 10.624], [6.545, 5.956, 11.368], [9.667, 6.92, 9.812], [2.338, 2.895, 5.963], [2.879, 3.17, 11.745], [3.601, 6.793, 9.925], [5.891, 7.388, 11.032], [3.351, 7.867, 7.559], [0.69, 3.065, 5.831], [9.98, 10.101, 7.334], [4.397, 5.188, 6.074], [5.098, 10.255, 9.762], [5.901, 9.089, 9.023], [5.967, 6.8, 14.825], [5.934, 4.643, 5.871], [2.359, 10.478, 5.808], [3.961, 5.355, 7.642], [3.424, 9.337, 5.386], [2.252, 0.192, 7.44], [2.692, 1.472, 5.213], [4.458, 0.77, 8.648], [8.807, 7.499, 6.532], [10.143, 7.243, 7.396], [4.354, 6.725, 5.459], [0.94, 8.705, 9.311], [0.212, 6.282, 12.044], [9.147, 4.508, 10.249], [9.003, 0.622, 8.116], [7.481, 0.161, 7.686], [5.076, 10.265, 13.997], [3.975, 4.574, 23.133], [5.125, 2.823, 23.558], [7.547, 8.102, 19.454], [2.48, 6.129, 14.927], [2.674, 6.095, 18.53], [3.324, 9.489, 13.415], [10.375, 2.832, 23.562], [7.128, 1.301, 17.44], [3.913, 7.658, 12.613], [5.884, 4.184, 17.267], [2.683, 2.83, 23.509], [0.713, 4.941, 14.801], [5.445, 4.574, 21.744], [1.099, 3.002, 19.91], [0.245, 1.655, 15.238], [5.444, 8.076, 21.742], [10.371, 9.832, 23.557], [6.061, 0.363, 15.816], [7.929, 9.83, 23.507], [7.971, 8.08, 21.55], [5.446, 1.077, 21.739], [3.486, 7.802, 15.369], [2.68, 9.827, 23.504], [3.75, 2.037, 18.364], [1.198, 7.462, 14.137], [2.724, 1.082, 21.549], [2.264, 10.272, 14.996], [2.722, 8.081, 21.545], [0.12, 4.851, 18.036], [5.122, 9.826, 23.554], [5.12, 6.324, 23.557], [4.077, 4.737, 18.854], [7.243, 3.054, 16.234], [1.31, 9.832, 22.031], [6.138, 4.523, 19.266], [7.973, 4.578, 21.552], [10.371, 6.329, 23.558], [9.208, 6.95, 19.14], [7.928, 6.333, 23.508], [6.615, 9.847, 19.883], [6.564, 2.826, 22.032], [0.266, 8.236, 19.368], [1.313, 2.833, 22.034], [7.028, 7.298, 17.63], [6.525, 6.35, 19.987], [7.975, 1.082, 21.551], [7.63, 1.593, 14.834], [7.932, 2.83, 23.509], [4.02, 3.347, 17.06], [3.973, 8.075, 23.13], [9.223, 8.079, 23.135], [7.83, 0.964, 19.328], [6.559, 6.326, 22.033], [9.226, 4.579, 23.136], [2.679, 6.331, 23.5], [3.978, 1.076, 23.133], [6.626, 2.698, 19.925], [9.813, 4.028, 19.637], [6.561, 9.828, 22.032], [0.194, 8.081, 21.745], [1.386, 9.789, 19.892], [9.312, 2.242, 19.068], [8.962, 6.407, 14.963], [2.492, 2.459, 15.888], [9.227, 1.081, 23.136], [5.526, 7.9, 16.474], [0.196, 1.085, 21.746], [2.724, 4.576, 21.547], [1.308, 6.33, 22.029], [1.32, 6.497, 19.951], [3.96, 7.446, 17.921], [0.194, 4.58, 21.743], [5.212, 2.246, 15.793], [1.56, 0.473, 17.319], [4.74, 9.765, 16.858], [1.719, 8.793, 12.053], [7.536, 2.542, 9.8], [2.133, 1.245, 19.386], [1.217, 7.711, 17.681], [2.691, 9.084, 16.968], [2.519, 5.059, 16.724], [9.055, 9.556, 19.139], [0.4, 9.979, 10.874], [0.705, 3.624, 16.448], [8.82, 6.062, 17.225], [9.263, 4.088, 13.22], [8.053, 4.507, 18.444], [4.946, 2.426, 13.052], [9.421, 2.025, 13.552], [7.458, 8.585, 13.365], [6.978, 9.126, 15.732]]}, "run_times": ["melt and quench of 2 cells with the learned potential PET-MAD, 64 runs (163 atoms): 3,443 to 9,035 s each on 4 vCPUs (AMD EPYC, Intel Xeon).", "r²SCAN relaxation in VASP, 128 runs (163 atoms): 1,469 to 5,126 s each on 16 vCPUs (AMD EPYC, Intel Xeon).", "HSE06 single point in VASP, 4 runs (163 atoms): 1,320 to 2,649 s each on 16 vCPUs (AMD EPYC, Intel Xeon)."]}